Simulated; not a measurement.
{"property": "binding of a point defect to a dislocation", "host": "GaAs", "host_structure": "zinc-blende", "dislocation": "perfect 60° dislocation", "burgers_vector": "1/2⟨110⟩, 4.01 Å long", "line": "⟨110⟩", "glide_plane": "{111}", "core": "Ga core", "form": "glide set, with a 5/7 ring and a single period (rings as seen along the line)", "defect": "Ti in place of Ga", "series": ["Substitutes for Ga, and its vacancy, at the perfect 60° dislocation (Ga core) in GaAs, by defect", "Ti in place of Ga at the dislocations of GaAs, by dislocation"], "definition": "The defect's energy in the perfect crystal less that at its best place found at the core, each over the same cell without it, so that a positive value means attraction. The defect is defined by the atoms added and removed, and may take any shape. The main value has the Fermi level at the middle of each method's own gap, and on each side the charge that HSE06 makes stable there, among those found. The cores' own bands keep their filling.", "cell": "A periodic cell of 576 atoms, 16.0 Å long along the line, has two straight dislocations of opposite sign. Each lies 20 Å from the nearest other, and the cell was strained to cancel its mean stress, except along the line. They were begun undissociated, and the cell is too small for widely split partials. The two cores are chemically unlike, and can carry opposite charges, which shifts each one's electrostatic potential. One dislocation takes the defect.", "method": "Plane-wave PAW DFT in our DFT code, at 0 K, with no vibrations or spin–orbit coupling. Every run has a cutoff of 330 eV (the middle of its fade, and below the program's default for many elements), with our DFT code's larger frozen core for As, and Gaussian smearing of 0.01 eV. r²SCAN relaxed the structures, at its own lattice. The values in HSE06 and a dielectric-dependent r²SCAN hybrid (8.6% exact exchange, which is 1/ε∞ in r²SCAN) are single points on those. Each supercell's energy follows our DFT code's search for lower electronic states, magnetic ones included. The reference is a perfect supercell of 576 atoms with the same length along the line. Forces are under 0.02 eV/Å, at the k-point (¼, ¼, ¼). Charged cells have Kumagai and Oba's correction, with r²SCAN's static permittivity (a mean of 13.7), and the two cells are aligned by the potential at the atoms farthest from the cores. A charge counts only where our own test finds its carriers bound to the defect, and not spread through the cell or along a core. A carrier that only a hybrid's own relaxation would trap is missed.", "search": "At the core the learned potential PET-MAD made 56 relaxations, from unlike sites and from random leaps. At each charge of the main search another learned potential relaxed 36 starts. DFT relaxed 21 structures: the lowest of those and some sites picked for their strain or bonding, and at other charges its own lowest and some with a bond opened. The perfect crystal was searched likewise, with 3 in DFT. At the charge −1 at the core, HSE06 was also run on a structure of higher spin (4 As at 2.55–2.67 Å, 3.5 Å from the core's middle), which in r²SCAN has 2 μB and lies 0.15 eV above the best. Each hybrid that ran at that charge takes the lower of the two, which in HSE06 is that structure.", "known_errors": "This kind of calculation missed its small check against measurements. In Si, r²SCAN binds neutral O 44% and neutral B 90% more strongly than measured, and neutral Au 53% more weakly, though measurements average over sites. A weaker check of sites, mostly against images of nitride alloys, passed with 9 of 10: in eight cases in GaN, AlN and diamond (four from one experiment) r²SCAN puts the solute on the observed side of the core, as its size alone would, and in GaN it picks the dislocation that gathers more Al, but not the one that gathers more Mg. Binding energies in other hosts, and the charge levels, are unchecked. In 15 repeats, a cell with 1.8 times the atoms changed r²SCAN's binding by 0.025 eV (3%) on average, and by up to 0.08 eV (20%) for a charged dopant in GaAs. In 5, a longer line changed it by 0.016 eV (1%) on average. In 29 random cases, two searches from different seeds, one twice as wide and neither with exchanges of atoms, gave main values within 0.05 eV in 25. For a vacancy and an interstitial in SiC they differed by 0.6 and 0.7 eV (19 and 66%). In 6 cases the energy at some charge differed by over 0.1 eV, so the other charges and the levels are less sure. On 67 bindings in 14 semiconductors, r²SCAN in VASP differed by 0.024 eV (2%) on average, and at most by 0.18 eV (43%), for Cu in InP. That leaves out five in which VASP ended in another spin state, and those in which it gave no value. In 58 tests of r²SCAN, PBEsol and RPBE on small cells, these settings gave forces within 0.5% of those at 600 eV with the default cores.", "charge": {"at_the_core": 0, "in_the_perfect_crystal": 0}, "binding_energy_eV": {"r²SCAN": 0.52, "HSE06": 0.53, "dielectric-dependent r²SCAN hybrid": 0.53}, "agreement": "All find attraction. They span 0.01 eV, or 2% of their mean size.", "by_charge": {"+1": {"r²SCAN at the core": "4 As at 2.46–2.54 Å, 0.0 μB", "r²SCAN in the perfect crystal": "4 As at 2.47–2.48 Å, 0.0 μB", "binding_eV": {"r²SCAN": 0.35, "HSE06": 0.35}}, "0": {"r²SCAN at the core": "4 As at 2.53–2.67 Å, 1.0 μB", "r²SCAN in the perfect crystal": "4 As at 2.51 Å, 1.0 μB", "binding_eV": {"r²SCAN": 0.52, "HSE06": 0.53}}, "−1": {"r²SCAN at the core": "4 As + 2 Ga at 2.48–2.92 Å, 0.0 μB", "r²SCAN in the perfect crystal": "4 As at 2.52 Å, 2.0 μB", "binding_eV": {"r²SCAN": 0.92, "HSE06": 0.81}}, "−2": {"r²SCAN at the core": "4 As + 2 Ga at 2.50–2.89 Å, 1.0 μB, but not stable while the clean core is neutral, so the core itself may hold these carriers", "r²SCAN in the perfect crystal": "not calculated"}}, "charge_levels": {"about": "Transitions between the charges that count, in eV above the perfect crystal's valence edge, so with no shallow, hydrogen-like ones. HSE06 has only the charges that r²SCAN makes stable, or nearly so, in or near its gap, at the core or in the crystal. The core's are given only within the window in which the clean core stays neutral, as judged by the clean array's bands and by opening or forming a bond to trap two carriers, with like trials of one.", "r²SCAN": {"crystal's_gap": 0.96, "in_the_perfect_crystal": {"+1/0": 0.37}, "window": [0.16, 0.72], "at_the_core": {"+1/0": 0.2, "0/−1": 0.59}, "binding_eV_with_the_Fermi_level_at_the_window's_ends": [0.35, 0.65]}, "HSE06": {"crystal's_gap": 1.36, "in_the_perfect_crystal": {"+1/0": 0.29, "0/−1": 1.17}, "window": [0.17, 1.08], "at_the_core": {"0/−1": 0.89}, "binding_eV_with_the_Fermi_level_at_the_window's_ends": [0.41, 0.72]}}, "by_place": {"about": "r²SCAN's binding at each unlike place that it relaxed, with the charge 0 there and in the perfect crystal.", "columns": ["x from the core's middle (Å)", "y", "the clean site's volume (% over the crystal's)", "nearest atoms", "binding (eV)"], "rows": [[2.3, -2.6, 10.3, "4 As at 2.53–2.67 Å", 0.52], [-1.4, -2.6, 8.7, "4 As at 2.53–2.63 Å", 0.49], [5.3, 0.6, -0.4, "4 As at 2.50–2.58 Å", 0.42], [-3.2, 0.7, -1.1, "4 As at 2.50–2.57 Å", 0.42], [0.3, 0.6, 16.6, "3 As + 3 Ga at 2.53–2.97 Å", 0.16], [-9.5, -9.4, 0.2, "4 As at 2.50–2.51 Å", 0.04, "between the dislocations"], [1.8, 4.0, -6.6, "4 As at 2.45–2.50 Å", -0.14], [2.2, 0.8, -1.6, "3 As + 1 Ga at 2.43–2.56 Å", -0.15]]}, "structures_in_r²SCAN": {"about": "Of the main states. Atoms are given in Å from the guest, with z along the line, and at the core y normal to {111}. The crystal's nearest neighbours are 2.45 Å apart. A Löwdin charge depends on its basis, and suits only a comparison of the two places.", "clean_core": {"period_ang": 4.01, "in_8.02_ang_of_line": {"rings_of_3_4_5_or_7_atoms": {"5": 2, "7": 6}, "atoms_without_their_four_usual_neighbours": {"Ga bonded to 2 As and 1 Ga": 2, "Ga bonded to 3 As and 1 Ga": 2}}, "shortest_and_longest_bonds_ang": {"Ga–As": [2.38, 2.65], "Ga–Ga": [2.42, 2.42]}, "least_and_greatest_bond_angle_deg": [93, 143]}, "at_the_core": {"ang_from_the_core's_middle": 3.5, "side": "away from the extra half-plane (stretched)", "clean_site's_Voronoi_volume_percent_over_the_crystal's": 10.3, "clean_site's_neighbours": {"As": 4}, "electron's_potential_energy_at_the_clean_site_over_the_far_atoms'_eV": -0.25, "nearest_atoms": "4 As at 2.53–2.67 Å", "ang_off_its_site": 0.16, "host_atoms_that_moved_over_0.3_bonds": 0, "Lowdin_charge_e": 0.94, "moment_added_to_the_cell_muB": 1.0, "guest's_Hirshfeld_moment_muB": 0.95, "atoms": ["Ti 0.00 0.00 0.00", "As 1.26 -1.00 -1.95", "As 0.86 2.37 0.35", "As 1.30 -0.92 2.00", "As -2.52 -0.80 -0.35", "Ga -0.16 3.34 -1.65", "Ga 0.13 -0.11 -3.98", "Ga 0.16 -0.08 4.02", "Ga 1.10 -3.43 1.96", "Ga -0.16 3.42 2.35", "Ga 3.71 -0.21 -1.90", "Ga -3.84 -0.13 1.63", "Ga -2.49 -3.35 -0.22", "Ga 1.11 -3.48 -2.04", "Ga 3.73 -0.20 2.11"]}, "in_the_perfect_crystal": {"nearest_atoms": "4 As at 2.51 Å", "ang_off_its_site": 0.0, "host_atoms_that_moved_over_0.3_bonds": 0, "Lowdin_charge_e": 0.92, "moment_added_to_the_cell_muB": 1.0, "guest's_Hirshfeld_moment_muB": 0.88, "relaxation_volume_from_the_cell's_pressure_ang3": 5.9, "atoms": ["Ti 0.00 0.00 0.00", "As 1.20 -0.85 -2.04", "As -0.02 2.51 0.00", "As 1.20 -0.85 2.04", "As -2.37 -0.82 0.00", "Ga 0.00 0.00 4.02", "Ga 0.00 0.00 -4.02", "Ga 2.32 3.28 0.00", "Ga -2.32 -3.28 0.00", "Ga -1.17 3.30 -2.01", "Ga -1.17 3.30 2.01", "Ga -3.50 0.00 -2.01", "Ga -3.50 0.00 2.01", "Ga 3.50 -0.01 2.02", "Ga 1.17 -3.30 -2.02", "Ga 3.50 -0.01 -2.02", "Ga 1.17 -3.30 2.02"]}}, "run_times": ["r²SCAN relaxation of the host alone in the dipole's cell, with a search for lower electronic states, in our DFT code (576 atoms): 45 s on one H200.", "a search of a defect's sites and shapes, with the learned potential PET-MAD, 2 runs (576 atoms): 213 to 254 s each on 16 vCPUs (AMD EPYC).", "r²SCAN relaxation of the defect in the dipole's cell, with a search for lower electronic states, in our DFT code, 21 runs (576 atoms): 84 to 185 s each on one H100.", "relaxations with a learned potential, and not DFT, 7 runs (576 atoms): 4 to 8 s each on one shared H100.", "r²SCAN relaxation of the host after the guest has left, in the dipole's cell, with a search for lower electronic states, in our DFT code, 2 runs (576 atoms): 60 to 65 s each on one H100.", "HSE06 single point of the defect in the dipole's cell, with a search for lower electronic states, in our DFT code, 6 runs (576 atoms): 159 to 392 s each on one H100.", "HSE06 single point of the host alone in the dipole's cell, with a search for lower electronic states, in our DFT code (576 atoms): 92 s on one H200.", "r²SCAN relaxation of carriers that the clean core traps, in the dipole's cell, with a search for lower electronic states, in our DFT code, 5 runs (576 atoms): 67 to 129 s each on one H100.", "r²SCAN relaxation of carriers that the clean core traps, in the dipole's cell, with a search for lower electronic states, in our DFT code (576 atoms): 73 s on one H200.", "dielectric-dependent r²SCAN hybrid single point of the defect in the dipole's cell, with a search for lower electronic states, in our DFT code (576 atoms): 287 s on one H100.", "dielectric-dependent r²SCAN hybrid single point of the host alone in the dipole's cell, with a search for lower electronic states, in our DFT code (576 atoms): 111 s on one H200.", "r²SCAN relaxation of the host alone in the perfect supercell, with a search for lower electronic states, in our DFT code (576 atoms): 41 s on one H100.", "r²SCAN relaxation of the defect in the perfect supercell, with a search for lower electronic states, in our DFT code, 3 runs (576 atoms): 82 to 144 s each on one H100.", "HSE06 single point of the defect in the perfect supercell, with a search for lower electronic states, in our DFT code, 3 runs (576 atoms): 124 to 428 s each on one H100.", "HSE06 single point of the host alone in the perfect supercell, with a search for lower electronic states, in our DFT code (576 atoms): 87 s on one H200.", "dielectric-dependent r²SCAN hybrid single point of the defect in the perfect supercell, with a search for lower electronic states, in our DFT code (576 atoms): 572 s on one H100.", "dielectric-dependent r²SCAN hybrid single point of the host alone in the perfect supercell, with a search for lower electronic states, in our DFT code (576 atoms): 114 s on one H200."]}